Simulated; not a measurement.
{"formula": "LiUSnS4", "space_group": "Imma", "property": "magnetic ground state among collinear orders", "method": {"name": "r²SCAN+rVV10", "program": "dft", "known_error": "On compounds of Ce, Yb and the actinides in our tests, it told rightly whether a magnet has a net moment or is an antiferromagnet in 29 of 41, and gave moments to 30 of 43 that have no magnetic order. Its competing phases and elements may have used any of our builds. Put on one zero, their energies agreed within 0.13 meV per atom in nine of ten, but about one magnetic run in fifty ended in another state."}, "notes": ["The moments are spins alone, and a site's is that within a sphere whose radius is about 0.4 of its atom's shortest bond.", "A label such as S1 counts that element's sites, in the structure's order.", "The values with spin–orbit coupling rest on a further run, with no atom moved and the spins started along c. All the others leave it out. A small change in an actinide's spin doesn't show that the coupling matters little.", "The polarisation is averaged over about 0.1 eV.", "A partly filled 5f shell has several states in r²SCAN, and a calculation can end in one that is up to 0.1 eV per atom above the lowest, with another gap and another ranking of the magnetic orders.", "The moments on uranium are the spins alone, without the orbital moment, which opposes the spin and is usually as large or larger. The real moments on uranium, and their order, may be quite different, or they may vanish.", "r²SCAN puts the filled 5f levels of uranium too high and the empty ones too low, which can close a gap, and then makes its magnetic order and spin polarisation unreliable.", "r²SCAN+rVV10 can give a metal moments that are too large, or that the real one lacks, and can choose the wrong order."], "caution": "Some of these results are doubtful; see the notes after them.", "structure": {"cell": {"a": 7.7, "b": 7.973, "c": 11.301}, "sites": [["Li", "4e", 0, 0.25, 0.6326], ["U", "4a", 0, 0, 0], ["Sn", "4c", 0.25, 0.25, 0.25], ["S", "8h", 0, -0.0062, 0.7663], ["S", "8i", 0.2363, 0.25, 0.0062]], "relaxed_in": "r²SCAN+rVV10", "starting_structure": "a calculated one from the Alexandria database"}, "values": {"magnetic_order": "ferromagnetic", "kind_of_order_is_decided_in_this_method": false, "net_moment_μB_per_formula_unit": 1.68, "magnetisation_T": 0.11, "site_moments_μB": {"U": 1.68, "S1": -0.05, "S2": -0.06}, "spin_polarisation_at_fermi_level_percent": 5, "with_spin_orbit": {"sizes_of_spin_moments_μB": {"U": 1.54}, "net_spin_moment_μB_per_formula_unit": 1.57}, "without_it_on_the_same_k_points": {"sizes_of_spin_moments_μB": {"U": 1.69}, "net_spin_moment_μB_per_formula_unit": 1.71}, "list_of_orders": [{"order": "parallel spins", "energy_meV_per_magnetic_atom": 0}, {"order": "spins opposed in none of the U–U pairs at 4.00 Å and half at 6.81 Å", "energy_meV_per_magnetic_atom": 0.6}, {"order": "spins opposed in none of the U–U pairs at 4.00 Å and all at 6.81 Å", "energy_meV_per_magnetic_atom": 6.1}, {"order": "spins opposed in half of the U–U pairs at 4.00 Å and half at 6.81 Å", "energy_meV_per_magnetic_atom": 37}, {"order": "spins opposed in all of the U–U pairs at 4.00 Å and all at 6.81 Å", "energy_meV_per_magnetic_atom": 81}]}, "ground_state": {"method": "r²SCAN+rVV10", "program": "dft", "energy_above_hull_meV_per_atom": 88}, "notes_on_the_results": {"notes": ["By their coarse meshes of k-points, the list's energies can be several meV off.", "The magnetic order is undecided, since the lowest states are too close to rank with confidence. One of them has opposed spins and no net moment, and the values are for another.", "This is the lowest state found from nine collinear starts. The list's distances and energies, per U, are from rougher runs with fewer k-points, on the structure to which parallel spins first relaxed. With the two compared states relaxed and with the full k-points, the best other state lies 0.6 meV per U higher. The list leaves out further states, from +38 up.", "Parallel spins gain 11.2 meV per U by a distortion that changes the crystal's symmetry, to which an opposed order led, and the comparison allows for that. Much of that gain may come from another filling of the f orbitals, and not from the atoms' moves.", "A distortion to a lower symmetry strains the crystal by up to 2.4% and shifts atoms by up to 0.08 Å, which is averaged out in the structure that is given. Before that averaging, U has 6 S (2 at 2.64, 2 at 2.68 and 2 at 2.72 Å)."]}}